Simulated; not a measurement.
{"molecule": "WF3", "what": "The cross section and rate for the ionisation of tungsten trifluoride by electrons, with its polarisability, in the gas", "formula": "F3W", "about": "Each species is calculated as one molecule in vacuum, in its lowest form found. Molecules are chosen to fill series, and some have never been made.", "series": ["The ions of MF3, in the gas", "The ions of WF2X, in the gas", "The ions of WX3, in the gas", "The ions of WHₙF3, in the gas", "The ions of WH₃₋ₙFₙ, in the gas", "The ions of WFₙ, in the gas", "The ions of WF3Clₙ, in the gas", "The ions of WF₃₋ₙClₙ, in the gas", "The ions of WF₃₋ₙ(NH2)ₙ, in the gas", "The ions of WF₃₋ₙ(OH)ₙ, in the gas"], "method": {"structure": "The lowest form found of the neutral, a quartet, from starts that the learned potential OrbMol-v2 proposed. It was relaxed in ωB97X-D3(BJ), in PySCF.", "cross_section": "The binary-encounter-Bethe (BEB) model of Kim and Rudd (Phys. Rev. A 50, 3954), a formula with no fitted constant, on the binding and kinetic energies of Hartree–Fock orbitals from PySCF 2.15.1. Those are in def2-TZVP. The level with the largest share (100%) of the orbital that ωB97X-D3(BJ)'s ion lacks is moved to ωB97M-V's vertical ionisation energy, as is any that lies above that, and the others keep Hartree–Fock's energies, which are often too deep. The rates depend strongly on those levels, so they're rougher than the peak. It's the total over all the ions that a collision gives, but leaves out excitation followed by autoionisation. Orbitals of like energies are listed together. Atoms beyond Ne have that basis uncontracted, and SBKJC core potentials, after Huo and Kim (Chem. Phys. Lett. 319, 576). Ionisation from those cores is left out.", "on_G₀W₀'s_levels": "The same sum, on ωB97X-D3(BJ)'s orbitals in that basis, with their binding energies from PySCF's G₀W₀ (density-fitted, by analytic continuation), and with no level moved. Each estimates a band of the photoelectron spectrum, without spin–orbit coupling, though beyond about 20 eV a real band often breaks up into satellites. Levels that DFT puts deeper than 40 eV only keep DFT's energies, and are marked so. A level's make-up is Löwdin's, in the free atoms' orbitals. Each spin has levels of its own, which only roughly stand for the ion's multiplets.", "dipole_and_polarisability": "ωB97M-V without its VV10 term, in PySCF, with all electrons in x2c-TZVPPall and diffuse functions. The polarisability is the electronic part alone, from the dipole in small static fields."}, "checks_against_measurements": ["On 1 measured peak cross section of a transition metal's compound, BEB on Hartree–Fock's levels is off by 0.30 Å² (2.0%), but that is too few to judge. BEB on G₀W₀'s levels is off by 9.7%.", "The rates, and the cross sections away from the peak, aren't checked.", "On 23 measured first photoelectron bands of transition metals' compounds (mostly closed shells), G₀W₀ is off by a mean of 0.25 eV (2.6%) and at most 0.7 eV, which passes the limit of 5% that was set beforehand. Their deeper levels aren't checked.", "On 16 measured polarisabilities (of hydrides, halides, three metallocenes and OsO4), ωB97M-V is off by a mean of 0.31 Å³ (3.6%), which passes the limit of 6% that was set beforehand, as do its trends. It had no case like this one, so this counts as unchecked."], "doubts": ["Some of these results are doubtful; see the notes after them."], "vertical_ionisation_energy_eV": {"ωB97M-V": 9.07, "PBE0-D3(BJ)": 9.12, "r²SCAN-D4": 8.92, "B2GP-PLYP-D3(BJ)": 9.0, "CCSD(T)": 9.04}, "Hartree–Fock_orbitals_[binding_eV,kinetic_eV,electrons]": [[11.1, 61.6, 2, "moved to the ionisation energy"], [11.2, 35.6, 1], [17.4, 82.7, 7], [17.6, 79.2, 2], [18.1, 83.1, 1], [18.9, 77.6, 8], [42.2, 106.2, 6], [51.8, 51.5, 1], [54.5, 50.6, 2], [58.0, 49.5, 3], [94.3, 37.0, 1], [97.4, 36.2, 1], [715.3, 1013.4, 6]], "BEB_cross_section_Å²": {"10 eV": 0.0986, "12 eV": 0.356, "15 eV": 0.793, "20 eV": 1.67, "30 eV": 3.83, "50 eV": 5.97, "70 eV": 6.85, "100 eV": 7.23, "200 eV": 6.51, "500 eV": 4.26, "1000 eV": 2.7}, "its_peak": {"eV": 106, "Å²": 7.23}, "BEB_rate_coefficient_for_Maxwellian_electrons_m³_per_s": {"kT = 2 eV": {"value": 1.7e-16, "with_the_methods'_highest_and_lowest_ionisation_energies": [1.6e-16, 1.8e-16]}, "kT = 3 eV": {"value": 1.2e-15, "with_the_methods'_highest_and_lowest_ionisation_energies": [1.1e-15, 1.2e-15]}, "kT = 5 eV": {"value": 7.1e-15, "with_the_methods'_highest_and_lowest_ionisation_energies": [7e-15, 7.3e-15]}, "kT = 10 eV": {"value": 3.9e-14, "with_the_methods'_highest_and_lowest_ionisation_energies": [3.9e-14, 4e-14]}}, "on_G₀W₀'s_levels": {"G₀W₀_levels_[binding_eV,kinetic_eV,electrons,make-up]": [[9.0, 62.0, 2, "79% W 5d"], [10.0, 34.2, 1, "65% W 5d, 32% W 6s"], [15.3, 84.4, 7, "99% F 2p"], [15.6, 80.1, 3, "92% F 2p"], [16.2, 75.3, 2, "81% F 2p"], [16.8, 78.5, 6, "82% F 2p"], [36.5, 107.7, 6, "91% F 2s"], [48.1, 51.0, 1, "100% W 5p", "DFT's"], [50.0, 50.0, 2, "96% W 5p", "DFT's"], [51.3, 49.7, 3, "97% W 5p", "DFT's"], [86.0, 37.2, 2, "99% W 5s", "DFT's"], [673.9, 1012.9, 6, "100% F 1s", "DFT's"]], "BEB_cross_section_Å²": {"10 eV": 0.105, "12 eV": 0.456, "15 eV": 0.933, "20 eV": 2.43, "30 eV": 4.92, "50 eV": 7.28, "70 eV": 8.22, "100 eV": 8.54, "200 eV": 7.56, "500 eV": 4.88, "1000 eV": 3.08}, "its_peak": {"eV": 100, "Å²": 8.54}, "BEB_rate_coefficient_for_Maxwellian_electrons_m³_per_s": {"kT = 2 eV": 2.1e-16, "kT = 3 eV": 1.5e-15, "kT = 5 eV": 9.4e-15, "kT = 10 eV": 5e-14}, "agreement": "Its first level, at 9.01 eV, is 3% below ωB97M-V's vertical ionisation energy without its spin–orbit shift. Its peak is 18% above that on Hartree–Fock's levels, and its rate at kT = 3 eV is 31% above theirs."}, "in_ωB97M-V": {"dipole_moment_D": 0.0, "mean_polarisability_Å³": 5.88}, "atoms_in_ωB97X-D3(BJ)_Å": "W 0.000 0.000 0.000; F 0.904 -1.096 -1.221; F 0.012 1.860 -0.224; F -0.916 -0.764 1.445", "notes_on_the_results": {"doubts": ["The doublet of WF3 lies too close to its quartet to be sure of its spin."]}, "run_times": ["ωB97X-D3(BJ) relaxations of a neutral species, with its vibrations, and its single points in four functionals and with spin–orbit coupling, and its ions at that structure, its Hartree–Fock orbitals and its dipole in small fields, in PySCF (4 atoms): 690 s on 4 vCPUs (AMD EPYC).", "ωB97X-D3(BJ) single points of a neutral and its cation, with the neutral's Hartree–Fock orbitals and G0W0 levels, in PySCF (4 atoms): 26 s on 4 vCPUs (Intel Xeon)."]}